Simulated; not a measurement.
{"material": "amorphous SiO₂/largely crystalline HfO₂ with an oxide layer of 75% P and 25% Ge", "family": "dipole layers between amorphous silica and largely crystalline hafnia", "design": {"dopant": "P", "codopant": "Ge", "share": 25}, "added_cations_1e14_per_cm2": {"Ge": 1.81, "P": 5.44}, "method": "Learned potentials made this structure. NEP89 quenched the two films, and PET-MAD relaxed them, and then, with every mass set to 25 u, melted the middle of the stack at 5000 K, held it at 3200 K for 4.5 ps, cooled it to 1400 K in 9 ps and then to 100 K, and relaxed it. r²SCAN at 500 eV (PAW, Γ point, dipole correction) then relaxed it for up to 12 steps, towards 0.12 eV/Å. Atoms tagged 0 stayed where the potentials put them, and those tagged 2 moved as one body. The undoped stacks' and crystalline oxides' values were calculated beforehand in the DFT code, with the same PAW files. A threshold shift is the vacuum step of a blank, which is the same stack with a layer of HfO₂, less this stack's. In trials with P alone, no chain of bonds joined the silica to the hafnia in 3 of 16 cells. The shift of such a cell is that of two separate faces with the oxide between them, and not of a bonded gate stack.", "check_against_measurements": "This method missed its check: for six elements, differences between mean shifts were 0.32 V off, where 0.25 was allowed and predicting no change gives 0.44. That supports a large change's direction, and not its size. The other quantities are unchecked. No measured shift was compared for Ge. No measured shift was compared for P.", "limits": "There is no silicon channel, gate metal or fixed charge, and the layer was put at the interface by hand. The potentials have no explicit long-range electrostatics. PET-MAD's energies favour large dipoles more than r²SCAN's do, so it probably exaggerates differences between layers. The slab's free faces can set its gap. The melt's height is fixed by an assumed volume for each oxide, which the added thickness mostly repeats.", "note": "This is one small glass. Its step scatters from glass to glass by 0.6 to 1.2 V, depending on the layer, so only the mean of many is a prediction. A state's shares are as the DFT code divides it among the atoms, and another division would give other shares.", "zero_of_the_shifts": "The blank only adds HfO₂ to HfO₂, which should shift nothing, yet its vacuum step lies 0.26 ± 0.05 V from that of the stack with no layer, for an unknown cause. So the zero of these shifts is unsure by about that much, and those from the blank were mostly more negative than the measured ones. This layer's mean shift is negative from the blank and positive from the stack with no layer, so the calculation doesn't show which way it moves a threshold.", "threshold_shift_of_all_cells_V": {"mean": -0.185, "standard_error": 0.107, "cells": 119, "mean_from_the_stack_with_no_layer": 0.08}, "r2SCAN": {"vacuum_step_hafnia_less_silica_eV": -1.067, "slab_gap_eV": 3.938, "highest_filled_state_shares": {"O": 0.96, "Si": 0.0, "Hf": 0.04, "P": 0.0, "Ge": 0.0}, "lowest_empty_state_shares": {"O": 0.41, "Si": 0.0, "Hf": 0.54, "P": 0.02, "Ge": 0.03}, "threshold_shift_V": 0.151, "largest_force_left_eV_per_angstrom": 0.397, "dopants": {"Ge": {"effective_coordination_number": 4.37, "oxygen_bond_angstrom": 1.788, "share_of_its_oxygens_on_Si": 0.0, "share_of_its_oxygens_on_Hf": 0.38}, "P": {"effective_coordination_number": 3.94, "oxygen_bond_angstrom": 1.538, "share_of_its_oxygens_on_Si": 0.25, "share_of_its_oxygens_on_Hf": 0.54}}, "Si_O_Si_bridges": 44, "oxygens_on_one_Si": 8, "O_O_bonds": 0}, "structure_from_the_learned_potentials": {"cell_angstrom": [10.5, 10.5, 31.0], "elements": "O O O O O O O O O O Si O O Si O Si O Si Si Si O O Si O Si Si O O O O O O O O O Si Si Si Si O O O O Si Si Si Si O O O O O O Si O Si Si Si O Si Si O O O Si O O O O O O O O O Hf O O Hf O O O O Hf Hf O Hf Hf O O O O O O O Hf Hf Hf O O O Hf O O O O Hf O O O O O Hf Hf O O O O Hf O O O Hf Hf O O Hf Hf O O O Hf O Hf O O Hf Hf O Hf O Hf O O O P O P O O O O P O O O O Ge P Ge O P O O O O O P O O O O", "tags": "111111010110011001101100110001111110100000001100101011010100010101000000212212122222111121121111122112211112221212222211212122112222211111212211111111111111111111111111111", "positions_angstrom": [[1.679, 5.652, 12.39], [4.334, 6.186, 13.127], [9.316, 9.757, 11.178], [0.884, 0.675, 10.73], [9.866, 5.047, 13.668], [8.043, 0.939, 16.008], [4.453, 9.65, 7.2], [0.628, 3.235, 11.85], [8.537, 1.467, 6.752], [8.246, 7.406, 10.561], [3.28, 5.418, 12.186], [7.376, 3.233, 5.439], [0.946, 4.693, 7.441], [3.266, 2.42, 13.03], [5.769, 0.141, 11.052], [6.876, 3.673, 9.362], [5.668, 2.308, 6.964], [6.216, 10.262, 12.558], [1.428, 2.203, 10.826], [7.638, 4.477, 6.48], [7.442, 4.801, 10.352], [6.979, 2.121, 9.847], [7.037, 1.801, 6.224], [3.736, 7.984, 9.259], [1.495, 1.703, 15.597], [10.274, 10.262, 9.996], [4.227, 7.091, 6.853], [0.634, 2.072, 7.032], [2.06, 8.692, 7.334], [9.382, 7.608, 12.908], [3.511, 3.947, 12.725], [3.708, 5.745, 10.634], [7.28, 9.064, 12.484], [9.796, 5.423, 11.299], [8.4, 6.586, 15.149], [10.15, 5.696, 7.464], [8.753, 6.261, 13.592], [1.544, 3.213, 7.77], [5.978, 0.838, 9.611], [6.539, 0.26, 5.847], [0.088, 8.867, 9.166], [5.784, 6.479, 8.829], [7.687, 3.846, 7.978], [4.573, 2.698, 8.09], [5.797, 6.825, 12.87], [4.711, 6.892, 10.021], [0.469, 8.68, 7.584], [9.09, 5.178, 6.339], [5.56, 7.404, 11.325], [5.279, 3.87, 9.004], [3.56, 8.44, 15.152], [10.352, 9.984, 6.808], [2.822, 1.848, 11.588], [8.587, 8.45, 11.765], [9.738, 0.863, 8.939], [0.308, 4.771, 12.332], [5.798, 6.813, 7.222], [8.666, 5.868, 10.287], [4.536, 1.378, 9.045], [9.944, 0.983, 7.338], [3.575, 8.362, 7.67], [7.269, 6.1, 12.905], [6.461, 5.6, 6.393], [2.238, 2.152, 14.239], [6.073, 9.755, 7.063], [4.702, 1.842, 13.487], [9.519, 5.755, 8.957], [6.605, 8.215, 6.911], [3.15, 3.108, 7.429], [6.627, 10.364, 8.479], [1.504, 2.949, 9.357], [10.481, 7.232, 7.067], [4.668, 1.354, 23.744], [7.318, 9.592, 19.464], [1.166, 8.075, 25.134], [1.164, 9.328, 23.55], [10.115, 0.446, 17.422], [6.415, 5.49, 24.033], [4.93, 5.106, 19.463], [1.168, 6.603, 23.746], [6.414, 4.115, 25.504], [8.162, 9.33, 23.551], [9.916, 5.492, 24.034], [4.668, 2.823, 25.135], [3.884, 3.025, 18.392], [1.832, 3.05, 18.702], [6.559, 9.087, 17.69], [9.852, 5.497, 21.882], [8.166, 6.606, 23.743], [10.293, 8.67, 18.668], [2.305, 4.998, 19.248], [1.169, 4.077, 23.554], [9.936, 0.319, 21.922], [6.287, 0.023, 21.889], [3.574, 6.781, 18.643], [1.214, 1.027, 21.379], [1.147, 4.964, 21.01], [2.918, 1.675, 25.561], [2.916, 4.116, 25.512], [10.347, 1.709, 15.232], [8.184, 9.944, 21.267], [9.911, 1.677, 25.561], [2.918, 6.927, 25.561], [8.484, 2.948, 17.604], [5.151, 2.611, 20.843], [4.749, 4.373, 21.435], [1.11, 9.243, 20.666], [6.415, 9.367, 25.509], [8.166, 1.358, 23.735], [4.666, 6.605, 23.742], [2.917, 0.146, 21.817], [9.914, 0.241, 24.034], [8.091, 6.306, 21.308], [6.415, 6.924, 25.56], [9.916, 6.926, 25.56], [4.672, 9.33, 23.549], [4.663, 4.078, 23.552], [2.916, 0.241, 24.034], [9.344, 8.12, 20.903], [1.532, 2.949, 20.948], [1.165, 1.353, 23.75], [6.175, 1.168, 19.967], [4.668, 8.074, 25.133], [5.216, 7.79, 18.168], [2.916, 9.368, 25.502], [8.166, 2.825, 25.13], [2.854, 9.715, 19.63], [8.001, 1.312, 20.506], [8.166, 4.082, 23.548], [6.42, 1.674, 25.558], [8.165, 8.075, 25.135], [9.914, 4.118, 25.505], [6.418, 0.238, 24.033], [2.963, 5.275, 21.882], [1.908, 0.221, 16.099], [0.756, 9.263, 16.883], [5.09, 8.847, 21.553], [2.437, 8.472, 18.096], [1.166, 2.826, 25.138], [4.765, 10.12, 19.879], [2.917, 5.488, 24.038], [9.911, 9.368, 25.506], [0.836, 6.845, 20.087], [6.401, 5.352, 21.917], [4.763, 4.25, 18.119], [1.606, 2.789, 16.789], [6.166, 2.314, 13.829], [9.234, 5.563, 17.204], [4.933, 9.751, 13.441], [8.1, 7.86, 17.193], [10.488, 7.441, 16.29], [0.154, 8.19, 20.052], [6.802, 7.943, 21.496], [6.65, 3.508, 13.154], [6.097, 2.442, 15.391], [8.052, 5.35, 19.618], [7.01, 2.228, 16.901], [9.528, 0.623, 16.002], [8.954, 4.375, 18.485], [6.135, 3.773, 17.671], [9.078, 6.908, 16.49], [9.826, 9.756, 15.378], [10.462, 3.954, 19.244], [6.927, 0.992, 13.385], [3.668, 7.852, 20.458], [6.255, 1.004, 17.923], [4.914, 8.843, 14.761], [5.882, 7.693, 14.266], [1.869, 0.976, 19.359], [5.754, 9.545, 15.859], [4.109, 5.309, 17.229]]}, "structure_after_r2SCAN": {"cell_angstrom": [10.5, 10.5, 31.0], "elements": "O O O O O O O O O O Si O O Si O Si O Si Si Si O O Si O Si Si O O O O O O O O O Si Si Si Si O O O O Si Si Si Si O O O O O O Si O Si Si Si O Si Si O O O Si O O O O O O O O O Hf O O Hf O O O O Hf Hf O Hf Hf O O O O O O O Hf Hf Hf O O O Hf O O O O Hf O O O O O Hf Hf O O O O Hf O O O Hf Hf O O Hf Hf O O O Hf O Hf O O Hf Hf O Hf O Hf O O O P O P O O O O P O O O O Ge P Ge O P O O O O O P O O O O", "tags": "111111010110011001101100110001111110100000001100101011010100010101000000212212122222111121121111122112211112221212222211212122112222211111212211111111111111111111111111111", "positions_angstrom": [[1.754, 5.364, 12.486], [4.284, 6.103, 13.149], [9.302, 9.715, 11.184], [0.929, 0.602, 10.689], [9.801, 4.9, 13.6], [8.593, 0.893, 15.843], [4.453, 9.65, 7.2], [0.6, 3.089, 11.82], [8.537, 1.467, 6.752], [8.25, 7.338, 10.588], [3.329, 5.345, 12.086], [7.376, 3.233, 5.439], [0.946, 4.693, 7.441], [3.567, 2.483, 12.819], [5.787, 0.092, 11.028], [6.876, 3.673, 9.362], [5.668, 2.308, 6.964], [6.262, 10.199, 12.51], [1.472, 2.126, 10.804], [7.638, 4.477, 6.48], [7.48, 4.776, 10.361], [6.978, 2.114, 9.832], [7.037, 1.801, 6.224], [3.736, 7.984, 9.259], [1.936, 1.978, 15.418], [10.26, 10.244, 9.995], [4.227, 7.091, 6.853], [0.634, 2.072, 7.032], [2.06, 8.692, 7.334], [9.37, 7.512, 12.906], [3.934, 3.874, 12.153], [3.614, 5.847, 10.57], [7.258, 8.943, 12.489], [9.92, 5.39, 11.252], [8.6, 6.481, 15.193], [10.15, 5.696, 7.464], [8.744, 6.168, 13.607], [1.544, 3.213, 7.77], [5.978, 0.838, 9.611], [6.539, 0.26, 5.847], [0.088, 8.867, 9.166], [5.784, 6.479, 8.829], [7.687, 3.846, 7.978], [4.573, 2.698, 8.09], [5.732, 6.796, 12.915], [4.71, 6.909, 10.01], [0.469, 8.68, 7.584], [9.09, 5.178, 6.339], [5.534, 7.357, 11.361], [5.279, 3.87, 9.004], [3.417, 8.648, 15.063], [10.352, 9.984, 6.808], [2.881, 1.742, 11.551], [8.6, 8.387, 11.772], [9.738, 0.863, 8.939], [0.31, 4.615, 12.323], [5.798, 6.813, 7.222], [8.716, 5.816, 10.305], [4.536, 1.378, 9.045], [9.944, 0.983, 7.338], [3.575, 8.362, 7.67], [7.192, 6.062, 13.06], [6.461, 5.6, 6.393], [2.549, 2.561, 14.047], [6.073, 9.755, 7.063], [4.97, 1.952, 13.456], [9.519, 5.755, 8.957], [6.605, 8.215, 6.911], [3.15, 3.108, 7.429], [6.627, 10.364, 8.479], [1.504, 2.949, 9.357], [10.481, 7.232, 7.067], [5.343, 1.535, 23.408], [7.929, 9.806, 19.117], [1.841, 8.256, 24.798], [1.838, 9.51, 23.214], [10.725, 0.265, 17.095], [7.09, 5.672, 23.697], [5.633, 5.268, 19.14], [1.843, 6.785, 23.41], [7.089, 4.297, 25.168], [8.837, 9.512, 23.215], [10.591, 5.674, 23.698], [5.343, 3.005, 24.799], [4.556, 3.224, 18.026], [2.528, 3.25, 18.464], [7.096, 9.336, 17.409], [10.508, 5.712, 21.56], [8.84, 6.788, 23.407], [11.136, 8.465, 18.077], [3.017, 5.171, 19.02], [1.844, 4.259, 23.218], [10.604, 0.464, 21.599], [6.968, 0.21, 21.546], [4.234, 6.956, 18.4], [1.869, 1.182, 21.031], [1.811, 5.139, 20.76], [3.593, 1.857, 25.225], [3.59, 4.298, 25.176], [10.784, 1.932, 15.168], [8.873, 10.098, 20.905], [10.586, 1.859, 25.225], [3.593, 7.109, 25.225], [9.147, 3.145, 17.222], [5.829, 2.798, 20.546], [5.42, 4.564, 21.106], [1.656, 9.506, 20.094], [7.09, 9.549, 25.173], [8.841, 1.54, 23.399], [5.341, 6.787, 23.406], [3.562, 0.278, 21.463], [10.588, 0.422, 23.698], [8.744, 6.477, 20.954], [7.09, 7.106, 25.224], [10.591, 7.108, 25.224], [5.347, 9.512, 23.213], [5.338, 4.26, 23.216], [3.59, 0.423, 23.698], [9.977, 8.268, 20.327], [2.175, 3.117, 20.672], [1.84, 1.535, 23.414], [6.846, 1.357, 19.671], [5.342, 8.256, 24.797], [5.935, 7.91, 17.984], [3.591, 9.55, 25.166], [8.841, 3.006, 24.794], [3.522, 9.923, 19.244], [8.697, 1.469, 20.153], [8.841, 4.264, 23.212], [7.095, 1.856, 25.222], [8.84, 8.257, 24.799], [10.589, 4.3, 25.169], [7.093, 0.42, 23.697], [3.647, 5.461, 21.579], [2.47, 0.5, 15.781], [1.543, 9.252, 16.247], [5.753, 9.047, 21.213], [3.195, 8.641, 17.746], [1.841, 3.008, 24.802], [5.436, 10.311, 19.519], [3.592, 5.67, 23.702], [10.586, 9.55, 25.17], [1.614, 7.041, 19.886], [7.052, 5.558, 21.596], [5.436, 4.453, 17.78], [2.119, 3.048, 16.595], [6.513, 2.313, 13.563], [9.953, 5.952, 17.176], [4.919, 9.81, 13.384], [8.681, 8.201, 16.852], [10.873, 7.587, 15.641], [0.846, 8.296, 19.554], [7.476, 8.145, 21.154], [6.982, 3.324, 12.621], [6.754, 2.649, 15.064], [8.641, 5.361, 19.374], [7.65, 2.396, 16.588], [10.109, 0.639, 15.739], [9.617, 4.531, 18.192], [6.798, 3.979, 17.298], [9.563, 7.101, 16.24], [10.514, 9.971, 14.847], [11.131, 4.142, 18.957], [7.099, 0.867, 13.286], [4.299, 8.083, 20.171], [6.818, 1.23, 17.62], [4.851, 8.97, 14.728], [5.699, 7.722, 14.293], [2.591, 1.209, 19.036], [5.678, 9.656, 15.81], [4.765, 5.53, 16.926]]}, "run_times": ["melt and quench of 2 cells with the learned potential PET-MAD, 64 runs (171 atoms): 2,592 to 8,457 s each on 4 vCPUs (AMD EPYC, Intel Xeon).", "r²SCAN relaxation, 127 runs (171 atoms): 116 to 1,870 s each on 16 vCPUs (AMD EPYC, Intel Xeon).", "HSE06 single point, 4 runs (171 atoms): 499 to 594 s each on 16 vCPUs (AMD EPYC)."]}